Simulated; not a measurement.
{"formula": "K3Sr2NpSe6", "space_group": "C2/m", "property": "Bader charges", "method": {"name": "r²SCAN+rVV10, with Bader's analysis of the density", "program": "our DFT code", "known_error": "In our tests on over 100 crystals, our DFT code's and VASP's mean charges of an element differed by 0.01 e in the median, and by about 0.3 e at most, in perchlorates, where our DFT code's match a calculation with all the electrons."}, "notes": ["A Bader charge is not an oxidation state: in a salt it's usually smaller, and in an alloy it also counts how the atoms share the space.", "Our own script averages the atoms' charges, and gives any maximum of the density on a bond between two like atoms of a non-metal or metalloid to those atoms.", "The values leave out spin–orbit coupling.", "The remaining notes are on the crystal's structure and ground state.", "A partly filled 5f shell has several states in r²SCAN, and a calculation can end in one that is up to 0.1 eV per atom above the lowest, with another gap and another ranking of the magnetic orders.", "The ground state's moments on neptunium are the spins alone, without the orbital moments that spin–orbit coupling brings. The real moments on neptunium, and their order, may be quite different, or they may vanish.", "r²SCAN puts the filled 5f levels of neptunium too high and the empty ones too low, so the real gap may be much wider than r²SCAN's.", "r²SCAN+rVV10 can choose the wrong magnetic order, or give one to a crystal that really has none."], "structure": {"cell": {"a": 7.6, "b": 13.061, "c": 7.908, "beta": 108.51}, "sites": [["K", "2a", 0, 0, 0], ["K", "4g", 0, 0.3272, 0], ["Sr", "4h", 0, 0.1666, 0.5], ["Np", "2d", 0, 0.5, 0.5], ["Se", "4i", 0.2695, 0, 0.7117], ["Se", "8j", 0.2239, 0.3488, 0.7132]], "relaxed_in": "r²SCAN+rVV10", "starting_structure": "a calculated one from the Alexandria database"}, "values": {"mean_charges_e": {"K": 0.8, "Sr": 1.5, "Np": 1.92, "Se": -1.22}, "mean_basin_volumes_Å3": {"K": 22.0, "Sr": 19.5, "Np": 19.8, "Se": 41.2}}, "ground_state": {"method": "r²SCAN+rVV10", "program": "our DFT code", "energy_above_hull_meV_per_atom": null, "magnetic_order": "antiferromagnetic"}, "notes_on_the_results": {"notes": ["The remaining notes are on the crystal's structure and ground state.", "The f electrons can settle in several states here, and a plain start needn't reach the lowest. So after a first relaxation and search of the magnetic orders, our DFT code searched for it, on coarse settings and with no symmetry imposed. The r²SCAN+rVV10 structure and order were then found again, starting from that search's orbitals. A lower state may still exist, as in a larger cell. The crystal isn't compared with competing phases, since their orbitals weren't searched in that way. The ground state wasn't run with spin–orbit coupling."]}, "run_times": {"this_property": ["Our DFT code, r²SCAN+rVV10 single point with Bader charges (24 atoms, 72 k-points, spin-polarised): 28 min on 4 vCPUs (Intel Xeon)."]}}